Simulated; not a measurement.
{"formula": "Sr7Br2Cl12", "space_group": "P-6", "property": "band gap", "method": {"name": "HSE06, without phonons or spin–orbit coupling, but for the values that name the coupling", "program": "dft"}, "notes": ["The change that spin–orbit coupling makes to the gap is from HSE06 made self-consistent with it."], "values": {"band_gap_eV": 6.06, "gap_type": "direct", "valence_top_at": "Γ", "conduction_bottom_at": "Γ", "least_direct_gap_eV": 6.06, "band_gap_with_spin_orbit_eV": 5.93, "least_direct_gap_with_spin_orbit_eV": 5.93}, "structure": {"cell": {"a": 11.908, "c": 4.515}, "sites": [["Sr", "1a", 0, 0, 0], ["Sr", "3j", 0.4156, 0.1193, 0], ["Sr", "3k", 0.1228, 0.712, 0.5], ["Br", "1c", "1/3", "2/3", 0], ["Br", "1f", "2/3", "1/3", 0.5], ["Cl", "3j", 0.118, 0.2782, 0], ["Cl", "3j", 0.4341, 0.3698, 0], ["Cl", "3k", 0.0519, 0.4409, 0.5], ["Cl", "3k", 0.2204, 0.1249, 0.5]], "relaxed_in": "r²SCAN+rVV10", "starting_structure": "a calculated one from the Alexandria database"}, "ground_state": {"method": "r²SCAN+rVV10", "program": "dft", "energy_above_hull_meV_per_atom": 30, "band_gap_eV": 5.43, "magnetic_order": "none"}, "notes_on_the_results": {"on_the_method": {"known_error": "In our tests on 19 halides to which it gave over 6 eV, HSE06 was 2 eV narrower than the measured gap on average."}}, "run_times": {"this_property": ["HSE06 single point with band energies (21 atoms, 16 k-points, bands at 2 k-points): 41 s on 16 vCPUs (Intel Xeon).", "r²SCAN+SOC single point with band energies (21 atoms, 20 k-points, with a search for the band edges over many further k-points): 16 s on 16 vCPUs (AMD EPYC).", "HSE06+SOC single point (21 atoms, 16 k-points): 1.8 min on 32 vCPUs (Intel Xeon).", "r²SCAN single point (21 atoms, 20 k-points): 21 s on 4 vCPUs (Intel Xeon).", "r²SCAN single point (21 atoms, 128 k-points): 27 s on 16 vCPUs (Intel Xeon).", "r²SCAN single point with band energies (21 atoms, 20 k-points, bands at 40 k-points): 37 s on 16 vCPUs (Intel Xeon).", "r²SCAN single point with band energies (21 atoms, 20 k-points, bands at 3 k-points): 28 s on 4 vCPUs (Intel Xeon).", "Together these used 93 vCPU-minutes."]}}